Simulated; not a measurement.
{"formula": "SrRhIrGa2", "space_group": "I-4m2", "property": "Bader charges", "method": {"name": "r²SCAN, with Bader's analysis of the density", "program": "our DFT code", "known_error": "In our tests on over 100 crystals, our DFT code's and VASP's mean charges of an element differed by 0.01 e in the median, and by about 0.3 e at most, in perchlorates, where our DFT code's match a calculation with all the electrons."}, "notes": ["A Bader charge is not an oxidation state: in a salt it's usually smaller, and in an alloy it also counts how the atoms share the space.", "Our own script averages the atoms' charges, and gives any maximum of the density on a bond between two like atoms of a non-metal or metalloid to those atoms.", "Electrons between the atoms, as in an electride, count as an atom's unless the density has a maximum there.", "The values leave out spin–orbit coupling."], "values": {"mean_charges_e": {"Sr": 1.43, "Rh": -0.7, "Ir": -1.11, "Ga": 0.19}, "mean_basin_volumes_Å3": {"Sr": 17.9, "Rh": 20.9, "Ir": 24.2, "Ga": 16.5}}, "structure": {"cell": {"a": 4.354, "c": 10.125}, "sites": [["Sr", "2a", 0, 0, 0], ["Rh", "2c", 0, 0.5, 0.25], ["Ir", "2d", 0, 0.5, 0.75], ["Ga", "4e", 0, 0, 0.3636]], "relaxed_in": "r²SCAN", "starting_structure": "a calculated one from the Alexandria database"}, "ground_state": {"method": "r²SCAN", "program": "our DFT code", "energy_above_hull_meV_per_atom": 13, "magnetic_order": "none"}, "run_times": {"this_property": ["Our DFT code, r²SCAN single point with Bader charges (5 atoms, 972 k-points): 24 s on 4 vCPUs (AMD EPYC)."]}}